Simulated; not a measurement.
{"formula": "SrCl2", "space_group": "Fm-3m", "property": "relaxed structure and ground state", "method": {"name": "r²SCAN", "program": "VASP 6.6.1", "in_general": "The crystal is relaxed with density functional theory in VASP, a plane-wave PAW code, using r²SCAN, a meta-GGA functional, with spin. DFT starts from a learned potential's guess (PET-MAD or PET-OMat) where that lies near the starting structure, and from the starting structure too where the guess goes far. A few collinear magnetic orders are tried wherever a moment survives, and the relaxation keeps the starting symmetry unless such an order lowers it. All this is at 0 K, for perfectly ordered crystals, without zero-point energy, spin–orbit coupling, a Hubbard U or long-range dispersion forces. VASP gives the energies, forces and stresses, and our own optimiser moves the atoms and the cell, with the stress corrected for the finite cutoff."}, "values": {"volume_Å3_per_atom": 28.49, "density_g_per_cm3": 3.08, "formation_energy_eV_per_atom": -2.847, "cohesive_energy_eV_per_atom": 4.3, "band_gap_eV": 5.94, "least_direct_gap_eV": 6.0, "magnetic_order": "none"}, "structure": {"cell": {"a": 6.992}, "sites": [["Sr", "4a", 0, 0, 0], ["Cl", "8c", 0.25, 0.25, 0.25]], "relaxed_in": "r²SCAN", "starting_structure": "a measured one from the Crystallography Open Database", "before_relaxation": {"space_group": "Fm-3m", "cell": {"a": 6.971}, "sites": [["Sr", "4a", 0, 0, 0], ["Cl", "8c", 0.25, 0.25, 0.25]]}}, "measured": ["Measured at an unlisted temperature: a = 6.971 Å (Brauer and Müller, Zeitschrift für anorganische und allgemeine Chemie 295, 218, 1958; COD 1541509). The relaxed volume is 0.9% larger."], "notes_on_the_results": {"notes": ["Relaxed SrCl₂: space group Fm-3m, 3 atoms in the primitive cell, 28.49 Å³ per atom, 3.08 g/cm³", "Neighbours: Sr has 8 Cl at 3.03 Å [SrCl₈ cube]. Cl has 4 Sr at 3.03 Å.", "Formation energy: −2.847 eV per atom, from fcc Sr (space group Fm-3m, ferromagnetic in r²SCAN, unlike the real metal; the moments lower it by about 8 meV per atom) and Cl₂ molecules.", "Cohesive energy: 4.30 eV per atom, from free atoms. The elements' own are Sr 1.79, Cl 1.28. These all leave out spin–orbit coupling, which usually lowers a free atom's energy more than a bound one's, and so would probably lower the crystal's cohesive energy by up to about 0.02 eV per atom.", "Magnetism: no moments survive from a start with parallel spins.", "Band gap (r²SCAN): 5.94 eV, indirect, from X to Γ. The least direct gap is 6.00 eV, at X."]}, "run_times": {"this_calculation": ["VASP, r²SCAN single point, 2 runs (3 atoms): 20 s (4×4×4 k-mesh, spin-polarised, light settings) and 21 s (6×6×6 k-mesh) on 4 vCPUs (AMD EPYC).", "The learned potential PET-OMat, finite-difference Hessian to precondition DFT's relaxation (3 atoms): 8 s on 4 vCPUs (AMD EPYC).", "VASP, r²SCAN relaxation (3 atoms, 4×4×4 k-mesh, 3 steps): 46 s on 4 vCPUs (AMD EPYC).", "VASP, r²SCAN single point with band energies (3 atoms, 5×5×5 k-mesh, bands at 65 k-points): 39 s on 4 vCPUs (AMD EPYC).", "Together these used 8.9 vCPU-minutes."]}}